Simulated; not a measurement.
{"formula": "CuAu2", "space_group": "I4/mmm", "property": "relaxed structure and formation energy", "method": {"name": "r²SCAN", "program": "dft", "known_error": "On alloys and other crystals with few anions or none in our tests, it missed measured formation enthalpies by 0.05 eV per atom and volumes by 1.5% on average. Its competing phases and elements may have used any of our builds. Put on one zero, their energies agreed within 0.13 meV per atom in nine of ten, but about one magnetic run in fifty ended in another state."}, "notes": ["A learned potential took the relaxation's first steps, and DFT finished it. No distortion of lower symmetry was looked for, except any that an order of spins or orbitals brings, so the crystal may be unstable against one.", "The values with spin–orbit coupling rest on a further run, with no atom moved. All the others leave it out.", "The hull is built from a list of measured and predicted phases of these elements, in the same method. Most of those were relaxed by a learned potential and then loosely by DFT, which in a few left the potential's cell as it was.", "In our tests the cohesive energies of 22 transition metals missed by 0.4 eV per atom on average, and a compound carries its elements' errors in proportion.", "The states at the Fermi level are averaged over about 0.1 eV.", "The formation energy is relative to fcc Cu and fcc Au.", "Our list of phases has no other structure of this formula, so none was compared."], "structure": {"cell": {"a": 2.853, "c": 11.478}, "sites": [["Cu", "2a", 0, 0, 0], ["Au", "4e", 0, 0, 0.3457]], "relaxed_in": "r²SCAN", "before_relaxation": {"source": "a calculated one from the Alexandria database", "space_group": "I4/mmm", "cell": {"a": 2.888, "c": 11.61}, "sites": [["Cu", "2a", 0, 0, 0], ["Au", "4e", 0, 0, 0.3453]]}}, "values": {"formation_energy_eV_per_atom": -0.047, "energy_above_hull_meV_per_atom": 0, "cohesive_energy_eV_per_atom": 3.63, "band_gap_eV": 0.0, "states_at_fermi_level_per_eV_per_atom": 0.28, "unenhanced_sommerfeld_coefficient_mJ_per_K2_per_mol_of_atoms": 0.65, "density_g_per_cm3": 16.27, "volume_Å3_per_atom": 15.57, "magnetic_order": "none", "formation_energy_with_spin_orbit_eV_per_atom": -0.054, "band_gap_with_spin_orbit_eV": 0.0, "states_at_fermi_level_with_spin_orbit_per_eV_per_atom": 0.28, "dimensions_of_bonding": 3, "is_polar": false, "nearest_neighbours_Å": {"Cu–Au": 2.68}, "neighbours": {"Cu": "8 Au at 2.68 Å and 4 Cu at 2.85 Å [cuboctahedron]", "Au": "4 Cu at 2.68 Å and 8 Au (4 at 2.85 and 4 at 2.98 Å) [cuboctahedron]"}, "lowest_mixture_of_other_formulas": [{"formula": "Cu3Au5", "space_group": "P4/mmm", "share_of_atoms": 0.8, "formation_energy_eV_per_atom": -0.048, "structure_is_from": "Alexandria"}, {"formula": "CuAu5", "space_group": "P4/mmm", "share_of_atoms": 0.2, "formation_energy_eV_per_atom": -0.022, "structure_is_from": "Alexandria"}], "energy_above_that_mixture_meV_per_atom": -5}, "notes_on_the_results": {"notes": ["The relaxed crystal is itself among the listed phases, one from Alexandria.", "No lower state came from starting with parallel spins."]}, "run_times": {"relaxation_and_ground_state": ["The learned potential PET-MAD, first guess at the structure, which DFT may not use (3 atoms): 12 s on 4 vCPUs (AMD EPYC).", "r²SCAN single point, 4 runs (3 atoms): from 5 s (675 k-points, light settings) to 8 s (675 k-points, spin-polarised, light settings) on 4 vCPUs (AMD EPYC), summing to 26 s.", "r²SCAN relaxation (3 atoms, 800 k-points, 6 steps): 10 s on 4 vCPUs (AMD EPYC).", "r²SCAN relaxation (3 atoms, 4,608 k-points, 6 steps): 10 s on 16 vCPUs (AMD EPYC).", "r²SCAN single point with band energies (3 atoms, 1,125 k-points, bands at 351 k-points): 9 s on 4 vCPUs (AMD EPYC).", "r²SCAN single point with density of states (3 atoms, 3,087 k-points): 13 s on 4 vCPUs (AMD EPYC).", "r²SCAN+SOC single point with density of states (3 atoms, 3,087 k-points): 14 s on 16 vCPUs (AMD EPYC).", "Together these used 11 vCPU-minutes."]}}